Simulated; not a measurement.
{"formula": "Cs2NaBiCl6", "space_group": "Fm-3m", "property": "the band gap in LAK, TASK, mTASK or HLE17, semilocal stand-ins for a hybrid", "method": {"name": "a meta-GGA made for gaps, starting from the crystal as relaxed in r²SCAN+rVV10", "program": "VASP 6.6.1", "settings": {"functional": "mTASK"}, "run_in": "mTASK", "in_general": "Each meta-GGA is self-consistent on the ground state's structure and magnetic order, without spin–orbit coupling. Against measured gaps, our mean signed errors for s–p semiconductors and for insulators over 4.5 eV were: TASK +0.1 and −0.5 eV, mTASK +0.4 and +0.5, LAK −0.2 and −2.4, HLE17 −0.3 and −1.7, and r²SCAN −0.6 and −2.5. All were low for oxides with empty d shells, and TASK averaged −0.7 in oxides and fluorides. VASP gives the levels, and our own scripts find the band edges. Any check in GPAW calls Libxc through a wrapper of our own for LAK and HLE17, and makes some of its PAW files afresh.", "caveats": ["With Tl, Pb or Bi, mTASK's gaps lay 1.0 eV over the measured ones on average in our six tests, partly for want of spin–orbit coupling."]}, "notes": ["With Tl, Pb or Bi, mTASK's gaps lay 1.0 eV over the measured ones on average in our six tests, partly for want of spin–orbit coupling."], "values": {"band_gap_in_mTASK_in_eV": 5.47, "excess_of_the_least_direct_gap_over_the_band_gap_in_mTASK_in_eV": 0.12}, "structure": {"cell": {"a": 10.767}, "sites": [["Cs", "8c", 0.25, 0.25, 0.25], ["Na", "4a", 0, 0, 0], ["Bi", "4b", 0.5, 0.5, 0.5], ["Cl", "24e", 0.2502, 0, 0]], "relaxed_in": "r²SCAN+rVV10", "starting_structure": "a measured one from the Crystallography Open Database"}, "notes_on_the_results": {"notes": ["Band gap in mTASK, by VASP, on the structure that r²SCAN+rVV10 gave: 5.47 eV, indirect, from W to L. The least direct gap is 5.59 eV, at L.", "Band gap in r²SCAN+rVV10 itself, by our DFT code in the ground state: 4.18 eV, indirect, from W to L."]}, "run_times": {"this_calculation": ["VASP, mTASK ground state and band-edge search (10 atoms, 3×3×3 k-mesh): 3.2 min on 16 vCPUs (AMD EPYC)."]}}